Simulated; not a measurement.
{"formula": "CuMn2O5", "space_group": "Cc", "property": "magnetic moments under pressure", "method": {"name": "r²SCAN+U (U = 1.7 eV on Mn), from cells of slightly less and more volume with the shape and atoms relaxed, at 0 K", "program": "dft", "known_error": "In our tests of r²SCAN on three strongly magnetic metals, the net moment's fall with pressure was within 12% of the measured one in two of them, but three times too small in YFe₂, and in 29 crystals whose d ln m/d ln V was 1 or more, another meta-GGA found no magnetic order in half, and typically differed by a factor of two in the rest."}, "notes": ["The remaining notes are on the crystal's structure and ground state.", "r²SCAN binds monovalent Cu in oxides too weakly against divalent Cu and the metal, by about 0.1 eV for each Cu atom in our test against measurement. So it makes Cu₂O unstable against CuO and Cu, though the real one is stable.", "r²SCAN+U can choose the wrong magnetic order, or give one to a crystal that really has none."], "caution": "The crystal's structure or ground state is in some doubt; see the notes after the results.", "values": {"log_moment_slope_with_log_volume": 0.8, "hydrostatic_bulk_modulus_GPa": 188}, "structure": {"cell": {"a": 9.873, "b": 4.883, "c": 6.855, "beta": 110.97}, "sites": [["Cu", "4a", 0, 0.0179, 0], ["Mn", "4a", 0.142, 0.4948, 0.7335], ["Mn", "4a", 0.2672, 0.0065, 0.9556], ["O", "4a", 0.0748, 0.1609, 0.7966], ["O", "4a", 0.1451, 0.3125, 0.482], ["O", "4a", 0.2456, 0.1769, 0.2012], ["O", "4a", 0.3215, 0.3307, 0.8788], ["O", "4a", 0.453, 0.1407, 0.5893]], "relaxed_in": "r²SCAN+U (U = 1.7 eV on Mn)", "starting_structure": "a calculated one from the Open Quantum Materials Database"}, "ground_state": {"method": "r²SCAN+U", "program": "dft", "energy_above_hull_meV_per_atom": 57, "magnetic_order": "ferrimagnetic", "kind_of_order_is_decided_in_this_method": false}, "notes_on_the_results": {"notes": ["With 2% less and more volume (steps of 0.02 in ln V), and the shape and atoms relaxed, in the same magnetic order, the pressure changes by +3.93 and −3.58 GPa, which is a bulk modulus of 188 GPa. Each 1% of volume changes a by 0.43%, b by 0.30% and c by 0.34%, and the angles too.", "The integral of the spin density's size, which is 0.98 μB per atom, changes by −1.58% when squeezed and by +1.61% when stretched, so d ln m/d ln V is 0.80. The net moment doesn't change.", "The remaining notes are on the crystal's structure and ground state.", "The crystal's relaxation began in space group C2/c with 16 atoms in the primitive cell, and didn't keep that symmetry.", "The magnetic order is undecided, since an order that lay near or below parallel spins in rougher runs has no final run on this structure.", "The crystal comes out as a metal with its U, which suits insulators: a U favours moments, and an order of charges or orbitals that would open a gap can be missed."]}, "run_times": {"this_property": ["r²SCAN+U relaxation in a fixed cell, 9 runs (32 atoms, 140 k-points, spin-polarised): from 2.5 min (2 steps) to 5.7 min (5 steps) on 16 vCPUs (AMD EPYC), summing to 42 min."]}}